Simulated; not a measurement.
{"formula": "Cu2HgGeTe2Se2", "space_group": "C2", "property": "point defect", "of": {"defect": "Mg on Cu's site"}, "method": {"name": "HSE06 supercell at one k-point, with the atoms held where r²SCAN+rVV10 left them after a search in PBEsol, and corrected for its size", "program": "VASP 6.6.1, with our DFT code for the band gap and the permittivities, and pydefect 0.10.1 for the correction", "known_error": "Twenty donors' levels were 0.13 eV from measured ones on average, but the eight deeper than 0.1 eV were 0.3 off and the worst 1.2; those tests had no host whose gap r²SCAN closes."}, "notes": ["Charges from +1 to −1 were calculated, in a supercell of 48 atoms whose images lie 11.1 Å apart. There, at one mean-value k-point, away from Γ, VASP relaxed ten defect structures with PBEsol, and then, with r²SCAN+rVV10, the best at each charge that the defect held. A relaxation stops, often at its first step in the second functional, once it is predicted to gain under 4 meV more in the first or 8 meV in the second, and that gain is counted. One that runs out of steps may have up to 50 meV left. The size correction (after Kumagai and Oba) uses a static permittivity of 16.2 to 19.0 by axis, from our DFT code's perturbation theory with r²SCAN. That functional gives this crystal next to no gap, so the permittivity is a rough one, from a coarse k-mesh that avoids the points of high symmetry.", "A shallow level's depth isn't the hybrid's own, since the model takes its mass and permittivity from the study in r²SCAN.", "The remaining notes are on the crystal's structure and ground state.", "r²SCAN+rVV10 puts Cu's and Ag's filled d levels too high, so such a compound's gap is typically 0.6 to 1.1 eV too narrow, and can close."], "caution": "Some of these results are doubtful; see the notes after them.", "structure": {"cell": {"a": 12.838, "b": 5.965, "c": 5.95, "beta": 116.75}, "sites": [["Cu", "4c", 0.2498, 0, 0.2773], ["Hg", "2a", 0, 0.5035, 0], ["Ge", "2b", 0, 0.0315, 0.5], ["Te", "4c", 0.1416, 0.7773, 0.8699], ["Se", "4c", 0.134, 0.2424, 0.3976]], "relaxed_in": "r²SCAN+rVV10", "starting_structure": "a calculated one from the Open Quantum Materials Database"}, "values": {"host_band_gap_eV": 0.42, "stable_charges": [1, 0], "further_charges_may_be_stable": true, "transition_levels": [{"charges": "+1/0", "above_valence_band_eV": 0.42, "below_conduction_band_eV": 0.0, "kind": "shallow donor"}]}, "ground_state": {"method": "r²SCAN+rVV10", "program": "our DFT code", "energy_above_hull_meV_per_atom": 20, "magnetic_order": "none"}, "notes_on_the_results": {"notes": ["VASP then ran HSE06 on two of the defect's structures and on the perfect cell, with the atoms held. Those are the states that were stable in r²SCAN or might become so, and the hybrid hasn't tested any other charge. The valence-band top is the perfect cell's highest level, moved by r²SCAN's step from its k-point to the true top, and the gap of 0.4 eV is HSE06's by our DFT code. Spin–orbit coupling is left out, and may narrow that gap by up to a few tenths of an eV.", "As the Fermi level rises through the gap, the defect's charge goes from +1 to 0. (+1/0) is shallow: no deeper state of its electron was found, and a hydrogen-like model with a calculated band mass of 0.095 free-electron masses binds it by under 0.01 eV. No negative state was found to be stable in the gap.", "Counting from the valence-band top, the study from r²SCAN+rVV10's energies, in the same gap, has (+1/0) shallow, under 0.01 eV from the conduction-band bottom by a hydrogen-like model.", "At a charge of +1, it has 2 Se at 2.54 Å and 2 Te at 2.75 Å, where Cu had 2 Se at 2.40 Å and 2 Te at 2.56 Å.", "In HSE06 some of the charge is in a band at a charge of 0, so that state is left out.", "At a charge of −1 the extra electrons spread widely from each of the search's usual starting structures that settled in PBEsol, whose conduction band lies too low. So four distorted starting structures were relaxed again at a k-point where that band lies 0.15 eV higher. The lowest structure that kept those electrons localised wasn't the best at that charge back at the usual k-point. A DX centre isn't ruled out.", "These further numbers aren't settled. A state at a charge of 0 isn't counted, since some of the charge is in a band. If it is counted, then by HSE06's own states, at +1 and 0, (+1/0) lies 0.74 eV inside the conduction band. The energy of so spread an electron depends on the cell. At its one k-point, the perfect crystal's lowest empty level lies 0.93 eV above the conduction-band bottom, and the electron gains up to 0.11 eV by exchange with itself.", "With so narrow a gap in r²SCAN the bands are far from parabolic, so the band mass is rough, and so is a shallow level's depth. Only the nearest neighbours are listed, so longer bonds may be left out.", "In r²SCAN+rVV10 the crystal's bands meet or nearly do, so its step to the valence-band top is rough."]}, "run_times": {"this_property": ["Our DFT code, r²SCAN single point (8 atoms, 48 k-points): 11 s on 4 vCPUs (AMD EPYC).", "Our DFT code, r²SCAN single point (8 atoms, 432 k-points): 17 s on 16 vCPUs (AMD EPYC).", "Our DFT code, r²SCAN single point with band energies (8 atoms, 216 k-points, bands at 282 k-points): 35 s on 16 vCPUs (AMD EPYC).", "Our DFT code, r²SCAN single point with band energies, 3 runs (8 atoms): from 13 s (5×5×5 k-mesh, bands at 4 k-points) to 29 s (216 k-points, bands at 15 k-points) on 4 vCPUs (AMD EPYC), summing to 69 s.", "Our DFT code, HSE06 single point with band energies, 2 runs (8 atoms, 75 k-points): 2.3 min (bands at 2 k-points) and 2.4 min (bands at 5 k-points) on 16 vCPUs (AMD EPYC).", "Our DFT code, HSE06 single point (8 atoms, 75 k-points): 1.8 min on 16 vCPUs (AMD EPYC).", "Our DFT code, r²SCAN DFPT permittivity and Born charges with their ground state (8 atoms, 42 k-points): 3.1 min on 16 vCPUs (AMD EPYC).", "Our DFT code, r²SCAN DFPT Γ-point phonons with their ground state (8 atoms, 42 k-points): 14 min on 16 vCPUs (AMD EPYC).", "pydefect, finite-size charge corrections, 11 runs: 2 to 4 s each on 4 vCPUs, summing to 31 s.", "Its runs, timed or not, include those on the perfect crystal, and the semilocal search for the defect's structures."]}}